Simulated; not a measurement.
{"formula": "CuMg2V2O8", "space_group": "P2_1/c", "property": "orbital make-up of the electronic states", "method": {"name": "r²SCAN, with Löwdin's projections of the states", "program": "our DFT code", "known_error": "In our tests on 61 crystals, our DFT code and VASP agreed within 0.05 eV on a centre and 1 point on a share nine times in ten, but another choice of orbitals often changes a share by 10 to 60% of itself, and typically moves a centre by 0.1 eV, or by 0.3 for an early metal's d and 0.7 for a metal's p."}, "notes": ["Our DFT code projects the states on free atoms' orbitals, made orthogonal by Löwdin's method, and our own script averages over energy, so counts and shares are approximate.", "A shell's centre is the mean energy of the middle 80% of its filled states, over all its element's atoms, and its marks are the means around their 10% and 90% points. Its count includes its share of the bonds, so a formally empty shell has one too.", "What a shell has below the lowest energy that is counted, as in the 2s bands of N, O and F, is left out, so its count can be short.", "Energies are from the valence-band top, and states are counted down to −12 eV. A shell may have gaps between its marks, so its centre is a mean and needn't be a level. Weight in a distant band can pull a mark far out, and the centre too.", "The shares of the highest filled and the lowest empty state are means over any states that are degenerate with them. Those within 0.3 eV can differ, since a flatter band nearby can outweigh that state.", "The rest of the states lies in shells that aren't named, such as most elements' outer s, or in no orbital, as between the atoms. Most metals' empty p shells aren't projected on, so their neighbours' counts and shares take in part of that weight.", "The remaining notes are on the crystal's structure and ground state.", "r²SCAN can choose the wrong magnetic order, or give one to a crystal that really has none."], "caution": "The crystal's structure or ground state is in some doubt; see the notes after the results.", "values": {"filled_shells": {"Cu 3d": {"electrons_per_atom": 9.2, "centre_eV": -1.95, "lower_mark_eV": -4.6, "upper_mark_eV": -0.4}, "V 3d": {"electrons_per_atom": 2.9, "centre_eV": -3.81, "lower_mark_eV": -5.1, "upper_mark_eV": -1.8}, "O 2p": {"electrons_per_atom": 5.0, "centre_eV": -2.94, "lower_mark_eV": -4.9, "upper_mark_eV": -1.1}}, "shares_within_0.3_eV_of_the_valence_band_top_percent": {"Cu 3d": 46, "O 2p": 44, "V 3d": 6, "the rest": 4}, "shares_within_0.3_eV_of_the_conduction_band_bottom_percent": {"Cu 3d": 54, "O 2p": 25, "V 3d": 15, "the rest": 5}, "shares_of_the_highest_filled_state_percent": {"Cu 3d": 62, "O 2p": 30, "V 3d": 4, "the rest": 5}, "shares_of_the_lowest_empty_state_percent": {"Cu 3d": 53, "O 2p": 22, "V 3d": 20, "the rest": 5}, "other_spins_edge_below_the_valence_band_top_eV": 0.09, "other_spins_edge_above_the_conduction_band_bottom_eV": 1.53, "top_and_bottom_have_opposite_spins": false}, "structure": {"cell": {"a": 6.388, "b": 8.12, "c": 6.162, "beta": 115.99}, "sites": [["Cu", "2a", 0, 0, 0], ["Mg", "4e", 0.2709, 0.2492, 0.3836], ["V", "4e", 0.2425, 0.6248, 0.1375], ["O", "4e", 0.0059, 0.2385, 0.0019], ["O", "4e", 0.225, 0.5025, 0.3571], ["O", "4e", 0.2461, 0.5029, 0.923], ["O", "4e", 0.4999, 0.2295, 0.2402]], "relaxed_in": "r²SCAN", "starting_structure": "a calculated one from the Materials Project"}, "ground_state": {"method": "r²SCAN", "program": "our DFT code", "energy_above_hull_meV_per_atom": 8, "magnetic_order": "ferromagnetic", "kind_of_order_is_decided_in_this_method": false}, "notes_on_the_results": {"notes": ["The remaining notes are on the crystal's structure and ground state.", "The magnetic order is undecided, since the lowest states are too close to rank with confidence.", "Without a U, the gap in r²SCAN of a compound with moments on an open d shell can be several times too narrow."]}, "run_times": {"this_property": ["Our DFT code, r²SCAN single point with density of states (26 atoms, 75 k-points, 700-point k-mesh for the density of states, spin-polarised): 1.8 min on 16 vCPUs (AMD EPYC)."]}}